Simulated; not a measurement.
{"formula": "Pd2HfAl", "space_group": "Fm-3m", "property": "relaxed structure and ground state", "method": {"name": "PBE", "program": "dft", "in_general": "The crystal is relaxed with density functional theory in a plane-wave PAW code, using PBE, a GGA functional, with spin. DFT starts from a learned potential's guess (PET-MAD or PET-OMat) where that lies near the starting structure, and from the starting structure too where the guess goes far. A few collinear magnetic orders are tried wherever a moment survives, and the relaxation keeps the starting symmetry unless such an order lowers it. All this is at 0 K, for perfectly ordered crystals, without zero-point energy, spin–orbit coupling, a Hubbard U or long-range dispersion forces."}, "values": {"volume_Å3_per_atom": 16.64, "density_g_per_cm3": 10.44, "formation_energy_eV_per_atom": -0.807, "band_gap_eV": 0.0, "magnetic_order": "none"}, "structure": {"cell": {"a": 6.433}, "sites": [["Pd", "8c", 0.25, 0.25, 0.25], ["Hf", "4a", 0, 0, 0], ["Al", "4b", 0.5, 0.5, 0.5]], "relaxed_in": "PBE", "starting_structure": "a calculated one from the Materials Project", "before_relaxation": {"space_group": "Fm-3m", "cell": {"a": 6.379}, "sites": [["Pd", "8c", 0.25, 0.25, 0.25], ["Hf", "4a", 0, 0, 0], ["Al", "4b", 0.5, 0.5, 0.5]]}}, "notes_on_the_results": {"notes": ["Relaxed Pd₂HfAl: space group Fm-3m, 4 atoms in the primitive cell, 16.64 Å³ per atom, 10.44 g/cm³", "Neighbours: Pd has 4 Hf at 2.79 Å, 4 Al at 2.79 Å and 6 Pd at 3.22 Å. Hf has 8 Pd at 2.79 Å and 6 Al at 3.22 Å. Al has 8 Pd at 2.79 Å and 6 Hf at 3.22 Å.", "Formation energy: −0.807 eV per atom, from fcc Pd (space group Fm-3m), hcp Hf (space group P6_3/mmc) and fcc Al (space group Fm-3m).", "Magnetism: no moments. No lower state came from starting with parallel or opposed spins.", "Band gap (PBE): none, so it is a metal. The density of states at the Fermi level, averaged over about 0.1 eV, is 0.59 per eV per atom."]}, "run_times": {"this_calculation": ["PBE single point, 7 runs: from 4 s (4 atoms, 5×5×5 k-mesh, spin-polarised) to 8 s (8 atoms, 256 k-points, spin-polarised, light settings) on 4 vCPUs (Intel Xeon), summing to 37 s.", "PBE relaxation, 2 runs (4 atoms): 5 s (8×8×8 k-mesh, 5 steps) and 11 s (15×15×15 k-mesh, 4 steps) on 4 vCPUs (Intel Xeon).", "PBE single point with band energies (4 atoms, 9×9×9 k-mesh, bands at 132 k-points): 6 s on 4 vCPUs (Intel Xeon).", "Together these used 3.9 vCPU-minutes."]}}